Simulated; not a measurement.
{"formula": "CeZnAsO", "space_group": "P4/nmm", "property": "relaxed structure and formation energy", "method": {"name": "r²SCAN", "program": "dft", "known_error": "On compounds other than oxides and halides in our tests, it missed measured formation enthalpies by 0.06 eV per atom and volumes by 1.6% on average. Its competing phases and elements may have used any of our builds. Put on one zero, their energies agreed within 0.13 meV per atom in nine of ten, but about one magnetic run in fifty ended in another state."}, "notes": ["A learned potential took the relaxation's first steps, and DFT finished it. No distortion of lower symmetry was looked for, except any that an order of spins or orbitals brings, so the crystal may be unstable against one.", "The hull is built from a list of measured and predicted phases of these elements, in the same method. Most of those were relaxed by a learned potential and then loosely by DFT, which in a few left the potential's cell as it was.", "The formation energy is relative to fcc Ce, hcp Zn, black As (not its usual form) and O₂ molecules.", "Our list of phases has no other structure of this formula, so none was compared.", "r²SCAN leaves the 4f electron of trivalent Ce at the Fermi level, which can make an insulator a metal. A partly filled 4f shell has several states in r²SCAN, and a calculation can end in one that is up to 0.1 eV per atom above the lowest.", "r²SCAN can give a metal moments that are too large, or that the real one lacks, and can choose the wrong order.", "The moment on Ce is the spin alone, without the orbital moment, which opposes the spin and is usually larger."], "caution": "Some of these results are doubtful; see the notes after them.", "structure": {"origin_choice": 2, "cell": {"a": 4.052, "c": 9.028}, "sites": [["Ce", "2c", 0.25, 0.25, 0.3668], ["Zn", "2a", 0.75, 0.25, 0], ["As", "2c", 0.25, 0.25, 0.8281], ["O", "2b", 0.75, 0.25, 0.5]], "relaxed_in": "r²SCAN", "before_relaxation": {"source": "a calculated one from the Open Quantum Materials Database", "space_group": "P4/nmm", "origin_choice": 2, "cell": {"a": 4.097, "c": 9.158}, "sites": [["Ce", "2c", 0.25, 0.25, 0.366], ["Zn", "2a", 0.75, 0.25, 0], ["As", "2c", 0.25, 0.25, 0.8284], ["O", "2b", 0.75, 0.25, 0.5]]}}, "values": {"formation_energy_eV_per_atom": -2.029, "energy_above_hull_meV_per_atom": 0, "cohesive_energy_eV_per_atom": 4.82, "band_gap_eV": 0.0, "states_at_fermi_level_per_eV_per_atom": 0.07, "unenhanced_sommerfeld_coefficient_mJ_per_K2_per_mol_of_atoms": 0.15, "density_g_per_cm3": 6.64, "volume_Å3_per_atom": 18.53, "magnetic_order": "ferromagnetic", "kind_of_order_is_decided_in_this_method": false, "net_moment_μB_per_formula_unit": 1.0, "dimensions_of_bonding": 3, "is_polar": false, "nearest_neighbours_Å": {"Ce–O": 2.36, "Zn–As": 2.55}, "neighbours": {"Ce": "4 O at 2.36 Å and 4 As at 3.36 Å", "Zn": "4 As at 2.55 Å and 4 Zn at 2.87 Å [ZnAs₄ tetrahedron, angles 105 to 112°]", "As": "4 Zn at 2.55 Å and 4 Ce at 3.36 Å", "O": "4 Ce at 2.36 Å"}, "shortest_distances_of_other_pairs_Å": {"Ce–Ce": 3.74, "Ce–Zn": 3.88}, "lowest_mixture_of_other_formulas": [{"formula": "CeZn3As3", "space_group": "P6_3/mmc", "share_of_atoms": 0.518, "formation_energy_eV_per_atom": -0.693, "structure_is_by_analogy": true}, {"formula": "Ce7O12", "space_group": "R-3", "share_of_atoms": 0.396, "formation_energy_eV_per_atom": -3.749, "structure_is_from": "the Materials Project"}, {"formula": "CeAs", "space_group": "Fm-3m", "share_of_atoms": 0.056, "formation_energy_eV_per_atom": -1.752, "structure_is_from": "the Materials Project"}, {"formula": "CeZn13", "space_group": "Fm-3c", "share_of_atoms": 0.03, "formation_energy_eV_per_atom": -0.212, "structure_is_by_analogy": true}], "energy_above_that_mixture_meV_per_atom": -82}, "notes_on_the_results": {"notes": ["The states at the Fermi level are averaged over about 0.1 eV. Its bands overlap so little that this average may be what gives it most of them, so they and the Sommerfeld coefficient are only rough.", "Through its 4 As and 4 O, Ce shares faces with 4 Ce, edges with 4 Ce and 4 Zn, and corners with 4 Ce and 8 Zn. Through its 4 As, Zn shares edges with 4 Ce and 4 Zn, and corners with 8 Ce and 4 Zn (Zn–As–Zn 105°).", "The relaxed crystal is itself among the listed phases, one built by analogy with a form of NdZnAsO.", "The magnetic order is undecided, since the lowest states are too close to rank with confidence.", "A distortion to a lower symmetry shifts atoms by up to 0.02 Å, which is averaged out in the structure that is given. Before that averaging, Ce has 4 O (1 at 2.33, 2 at 2.36 and 1 at 2.37 Å).", "Any gap is under 0.05 eV, as the valence and conduction bands touch or nearly do.", "Its bands, in r²SCAN, touch or overlap only slightly, and that functional can close a real gap."]}, "run_times": {"relaxation_and_ground_state": ["The learned potential PET-MAD, first guess at the structure, which DFT may not use (8 atoms): 13 s on 4 vCPUs (AMD EPYC).", "r²SCAN single point, 7 runs (spin-polarised): from 24 s (8 atoms, 64 k-points) to 1.9 min (16 atoms, 128 k-points, light settings) on 4 vCPUs, summing to 7.4 min.", "r²SCAN single point, 7 runs (spin-polarised): from 19 s (16 atoms, 108 k-points, light settings) to 4.0 min (8 atoms, 576 k-points) on 16 vCPUs (AMD EPYC), summing to 15 min.", "r²SCAN relaxation, 4 runs (spin-polarised): from 59 s (8 atoms, 294 k-points, 7 steps) to 6.5 min (16 atoms, 300 k-points, 2 steps) on 16 vCPUs (AMD EPYC), summing to 19 min.", "r²SCAN single point (8 atoms, 216 k-points, light settings): 9 s on 4 vCPUs (AMD EPYC).", "r²SCAN single point (16 atoms, 108 k-points, spin-polarised, light settings): 16 s on 16 vCPUs (AMD EPYC).", "r²SCAN relaxation (16 atoms, 300 k-points, spin-polarised, 6 steps): 3.0 min on 16 vCPUs (AMD EPYC).", "r²SCAN single point with band energies, 5 runs (8 atoms, 576 k-points, spin-polarised): from 3.6 min (bands at 11 k-points) to 4.7 min (bands at 16 k-points) on 16 vCPUs (AMD EPYC), summing to 20 min.", "Together these used 16 vCPU-hours."]}}